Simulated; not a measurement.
{"formula": "AuAsS4", "space_group": "P-1", "property": "relaxed structure and formation energy", "method": {"name": "r²SCAN+rVV10", "program": "dft", "known_error": "On crystals of molecules or chains in our tests, it missed measured formation enthalpies by 0.07 eV per atom and volumes by 3% on average. Its competing phases and elements may have used any of our builds. Put on one zero, their energies agreed within 0.13 meV per atom in nine of ten, but about one magnetic run in fifty ended in another state."}, "notes": ["The values with spin–orbit coupling rest on a further run, with no atom moved. All the others leave it out.", "The hull is built from a list of measured and predicted phases of these elements, in the same method. Most of those were relaxed by a learned potential and then loosely by DFT, which in a few left the potential's cell as it was.", "In our tests the cohesive energies of 22 transition metals missed by 0.4 eV per atom on average, and a compound carries its elements' errors in proportion.", "A label such as Au1 counts that element's sites, in the structure's order.", "The formation energy is relative to fcc Au, grey As and orthorhombic S₈.", "Our list of phases has no other structure of this formula, so none was compared.", "The gap in r²SCAN+rVV10 is typically 20 to 30% too narrow, by our tests."], "caution": "Some of these results are doubtful; see the notes after them.", "structure": {"cell": {"a": 5.784, "b": 7.129, "c": 7.986, "alpha": 77.35, "beta": 90.83, "gamma": 80.56}, "sites": [["Au", "1a", 0, 0, 0], ["Au", "1h", 0.5, 0.5, 0.5], ["As", "2i", 0.2186, 0.7371, 0.7477], ["S", "2i", 0.1064, 0.2509, 0.1194], ["S", "2i", 0.1883, 0.7654, 0.4708], ["S", "2i", 0.3332, 0.9794, 0.833], ["S", "2i", 0.4632, 0.4594, 0.7987]], "relaxed_in": "r²SCAN+rVV10", "before_relaxation": {"source": "a calculated one from the Alexandria database", "space_group": "P-1", "cell": {"a": 6.363, "b": 7.596, "c": 8.666, "alpha": 79.84, "beta": 84.43, "gamma": 77.94}, "sites": [["Au", "1a", 0, 0, 0], ["Au", "1h", 0.5, 0.5, 0.5], ["As", "2i", 0.2441, 0.7512, 0.7476], ["S", "2i", 0.076, 0.2298, 0.1287], ["S", "2i", 0.2585, 0.7864, 0.4899], ["S", "2i", 0.3364, 0.9666, 0.851], ["S", "2i", 0.4602, 0.4821, 0.7779]]}}, "values": {"formation_energy_eV_per_atom": 0.008, "energy_above_hull_meV_per_atom": 110, "cohesive_energy_eV_per_atom": 3.19, "band_gap_eV": 1.21, "gap_is_direct": false, "least_direct_gap_eV": 1.47, "density_g_per_cm3": 4.2, "volume_Å3_per_atom": 26.38, "magnetic_order": "none", "formation_energy_with_spin_orbit_eV_per_atom": 0.001, "band_gap_with_spin_orbit_eV": 1.23, "least_direct_gap_with_spin_orbit_eV": 1.48, "dimensions_of_bonding": 1, "is_polar": false, "nearest_neighbours_Å": {"As–S": 2.17, "Au–S": 2.36}, "neighbours": {"Au1 and Au2": "4 S at 2.36 Å [AuS₄ square, angles 86 to 94°]", "As": "4 S (1 at 2.17, 2 at 2.18 and 1 at 2.19 Å) [AsS₄ tetrahedron, angles 95 to 118°]", "S1, S2, S3 and S4": "1 As at 2.17 to 2.19 Å and 1 Au at 2.36 Å (As–S–Au 88 to 89°)"}, "lowest_mixture_of_other_formulas": [{"formula": "As2S3", "space_group": "P2_1/c", "share_of_atoms": 0.417, "formation_energy_eV_per_atom": -0.172, "structure_is_from": "the Materials Project"}, {"formula": "AuS", "space_group": "C2/m", "share_of_atoms": 0.333, "formation_energy_eV_per_atom": -0.089, "structure_is_from": "our own calculations"}, {"formula": "S", "share_of_atoms": 0.25}], "energy_above_that_mixture_meV_per_atom": 110}, "notes_on_the_results": {"notes": ["DFT reaches this structure both by itself and after a learned potential has taken the relaxation's first steps. No distortion of lower symmetry was looked for, except any that an order of spins or orbitals brings, so the crystal may be unstable against one.", "The crystal's relaxation moved far from the starting structure.", "Through its 4 S, each Au shares edges with 2 As. Through its 4 S, As shares edges with 2 Au.", "The strongest bonds, judged by their lengths, form chains, and the shortest contact between those is S–S at 3.36 Å.", "No moments survive from a start with parallel spins.", "The band gap is indirect, from the zone-boundary point k = (0.5, 0, −0.5) to the zone-boundary point k = (0.5, 0.5, 0). The least direct gap lies at the zone-boundary point k = (0.5, 0.5, 0). Here k is in the reciprocal axes of the conventional cell."]}, "run_times": {"relaxation_and_ground_state": ["The learned potential PET-MAD, first guess at the structure, which DFT may not use (12 atoms): 14 s on 4 vCPUs (AMD EPYC).", "r²SCAN+rVV10 single point, 2 runs (12 atoms, 24 k-points, spin-polarised): 7 s each on 16 vCPUs (AMD EPYC).", "r²SCAN+rVV10 single point (12 atoms, 24 k-points): 10 s on 4 vCPUs (AMD EPYC).", "r²SCAN+rVV10 relaxation, 6 runs (12 atoms): from 7 s (24 k-points, 2 steps) to 19 s (36 k-points, 10 steps) on 16 vCPUs (AMD EPYC), summing to 85 s.", "r²SCAN+rVV10 single point with band energies, 3 runs (12 atoms, 36 k-points): from 8 s (bands at 45 k-points) to 9 s (bands at 59 k-points) on 16 vCPUs (AMD EPYC), summing to 26 s.", "r²SCAN+rVV10+SOC single point with band energies (12 atoms, 24 k-points, bands at 14 k-points): 10 s on 16 vCPUs (AMD EPYC).", "Together these used 38 vCPU-minutes."]}}